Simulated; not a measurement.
{"formula": "Rb2TlInSe4", "space_group": "I-4", "property": "orbital make-up of the electronic states", "method": {"name": "r²SCAN+rVV10, with Löwdin's projections of the states", "program": "our DFT code", "known_error": "In our tests on 61 crystals, our DFT code and VASP agreed within 0.05 eV on a centre and 1 point on a share nine times in ten, but another choice of orbitals often changes a share by 10 to 60% of itself, and typically moves a centre by 0.1 eV, or by 0.3 for an early metal's d and 0.7 for a metal's p."}, "notes": ["Our DFT code projects the states on free atoms' orbitals, made orthogonal by Löwdin's method, and our own script averages over energy, so counts and shares are approximate.", "A shell's centre is the mean energy of the middle 80% of its filled states, over all its element's atoms, and its marks are the means around their 10% and 90% points. Its count includes its share of the bonds, so a formally empty shell has one too.", "Energies are from the valence-band top, and states are counted down to −17 eV. A shell may have gaps between its marks, so its centre is a mean and needn't be a level. Weight in a distant band can pull a mark far out, and the centre too.", "The shares of the highest filled and the lowest empty state are means over any states that are degenerate with them. Those within 0.3 eV can differ, since a flatter band nearby can outweigh that state.", "The rest of the states lies in shells that aren't named, such as most elements' outer s, or in no orbital, as between the atoms. Most metals' empty p shells aren't projected on, so their neighbours' counts and shares take in part of that weight.", "These states are calculated without spin–orbit coupling, which would split In 5p, Rb 4p, Se 4p and Tl 6p.", "The remaining notes are on the crystal's structure and ground state.", "The gap in r²SCAN+rVV10 is typically 20 to 30% too narrow, by our tests."], "structure": {"cell": {"a": 7.829, "c": 8.754}, "sites": [["Rb", "2a", 0, 0, 0], ["Rb", "2c", 0, 0.5, 0.25], ["Tl", "2b", 0, 0, 0.5], ["In", "2d", 0, 0.5, 0.75], ["Se", "8g", 0.1737, 0.2551, 0.627]], "relaxed_in": "r²SCAN+rVV10", "starting_structure": "a calculated one from the Alexandria database"}, "values": {"filled_shells": {"Rb 4p": {"electrons_per_atom": 6.0, "centre_eV": -10.61, "lower_mark_eV": -10.9, "upper_mark_eV": -10.4}, "Tl 6s": {"electrons_per_atom": 1.2, "centre_eV": -6.36, "lower_mark_eV": -11.4, "upper_mark_eV": -4.5}, "Tl 6p": {"electrons_per_atom": 1.6, "centre_eV": null, "lower_mark_eV": null, "upper_mark_eV": -1.4}, "In 5s": {"electrons_per_atom": 1.0, "centre_eV": -5.88, "lower_mark_eV": -12.5, "upper_mark_eV": -4.1}, "In 5p": {"electrons_per_atom": 1.6, "centre_eV": null, "lower_mark_eV": null, "upper_mark_eV": -1.5}, "Se 4p": {"electrons_per_atom": 4.7, "centre_eV": -1.65, "lower_mark_eV": -4.3, "upper_mark_eV": -0.7}}, "shares_within_0.3_eV_of_the_valence_band_top_percent": {"Se 4p": 95, "the rest": 4}, "shares_within_0.3_eV_of_the_conduction_band_bottom_percent": {"Se 4p": 48, "Tl 6s": 16, "In 5s": 6, "the rest": 29}, "shares_of_the_highest_filled_state_percent": {"Se 4p": 97, "the rest": 2}, "shares_of_the_lowest_empty_state_percent": {"Se 4p": 42, "Tl 6s": 13, "In 5s": 6, "the rest": 39}}, "ground_state": {"method": "r²SCAN+rVV10", "program": "our DFT code", "energy_above_hull_meV_per_atom": 53, "magnetic_order": "none"}, "notes_on_the_results": {"notes": ["Part of Tl 6p lies far down, among the s bands, which pull its lower mark down to −12.5 eV, and can pull its centre too, which comes out at −4.62 eV, so neither is given as a value.", "Part of In 5p lies far down, among the s bands, which pull its lower mark down to −12.5 eV, and can pull its centre too, which comes out at −4.89 eV, so neither is given as a value.", "The highest energy at which Rb 4p holds most of the states is −10.32 eV, and the next band begins 3.85 eV above that."]}, "run_times": {"this_property": ["Our DFT code, r²SCAN+rVV10 single point with density of states (8 atoms, 5×5×5 k-mesh, 10×10×10 k-mesh for the density of states): 66 s on 16 vCPUs (Intel Xeon)."]}}